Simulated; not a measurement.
{"formula": "La2CuFeO6", "space_group": "C2/m", "property": "refractive index and optical absorption", "method": {"name": "r²SCAN+U by independent particles, moved to HSE06's gap, without excitons, local fields, phonons or spin–orbit coupling", "program": "dft", "known_error": "We have no test on magnets, and in our tests on 54 other crystals with direct gaps over 1.2 eV, it missed the refractive index measured below the gap by 3% on average."}, "notes": ["In a magnet one shift for all transitions is crude, and those within an ion's own shell, which colour many such crystals, are missing. r²SCAN+U misplaces the f levels of La, so the transitions from or to them are unreliable.", "HSE06 can hold up moments and open a false gap in a compound that is really a metal, as many with one d electron or a mixed valence are.", "The onsets share the error of HSE06's gap. In our tests on 44 magnetic insulators of 3d metals, HSE06 missed the measured gap, mostly an edge of absorption, by 0.7 eV on average, and was usually too wide.", "Coordinates of k are in the reciprocal axes of the conventional cell.", "The remaining notes are on the crystal's structure and ground state.", "r²SCAN+U can choose the wrong magnetic order, or give one to a crystal that really has none."], "caution": "The crystal's structure or ground state is in some doubt; see the notes after the results.", "values": {"refractive_index_at_long_wavelengths": 2.82, "electronic_permittivity": 7.97, "refractive_index_at_589_nm": 4.28, "refractive_index_at_589_nm_by_polarisation": {"at 18° from a": 3.93, "at 18° from c": 4.13, "along b": 4.75}, "birefringence_at_long_wavelengths": 0.099, "birefringence_at_589_nm": 0.82, "abbe_number": null, "onset_of_direct_absorption_at_1_per_μm_eV": 1.9, "onset_above_band_gap_eV": 0.59, "onset_of_direct_absorption_at_10_per_μm_eV": 1.97, "direct_absorption_at_589_nm_per_μm": 57, "efficiency_of_an_ideal_solar_cell_0.5_μm_thick_by_direct_absorption_percent": 15.7}, "structure": {"cell": {"a": 9.537, "b": 5.476, "c": 5.555, "beta": 125.58}, "sites": [["La", "4i", 0.2506, 0, 0.7562], ["Cu", "2a", 0, 0, 0], ["Fe", "2d", 0, 0.5, 0.5], ["O", "4i", 0.251, 0, 0.3234], ["O", "8j", 0.0394, 0.2506, 0.7882]], "relaxed_in": "r²SCAN+U (U = 2.5 eV on Fe)", "starting_structure": "a calculated one from the Alexandria database"}, "ground_state": {"method": "r²SCAN+U", "program": "dft", "energy_above_hull_meV_per_atom": 0, "magnetic_order": "ferrimagnetic"}, "notes_on_the_results": {"notes": ["Every transition is moved up by 0.87 eV, which makes the least direct gap 1.87 eV, as in HSE06. The band gap in HSE06 is 1.31 eV, and without phonons nothing is absorbed between the two.", "The transition across r²SCAN+U's least direct gap, at the zone-boundary point k = (0, 0, 0.5), is weak: its Kane energy 2|p|²/m is 0.55 eV, as a mean over polarisations. The first transition at that point whose mean Kane energy is 1 eV or more lies 0.05 eV higher. But absorption is strong just above that gap, so the transition across the least direct gap doesn't describe the edge.", "The polarisations' onsets lie close together: their spread, from where one reaches 1 per μm to where all do, is 0.03 eV.", "Up to 9 eV, the mean ε₂, smoothed by 0.1 eV, has peaks of 17 at 2.1 eV, 3.0 at 3.8 eV, 5.9 at 5.0 eV and 4.0 at 7.0 eV.", "Light of 589 nm lies above the direct gap, so the index there is the real part of a complex one, which we haven't tested and which can change fast with the wavelength. The mean index doesn't rise from 656 nm to 486, where it is 4.24 and 2.26, so it has no Abbe number.", "Sunlight (AM1.5G) offers 35.7 mA/cm² above the band gap of 1.31 eV, of which a film 500 nm thick on a mirror, with no reflection at its front, absorbs 17.2 by direct transitions. With only the radiative loss of a perfect absorber with that gap, a film's efficiency would be 15.7%. With so indirect a gap a real film also absorbs with a phonon's help, as silicon does, and could be far more efficient.", "The remaining notes are on the crystal's structure and ground state.", "The crystal has moments on Cu, which has no U, and in our tests on such compounds the gap in r²SCAN+U was typically a third of HSE06's."]}, "run_times": {"this_property": ["HSE06 single point with band energies (10 atoms, 4×4×4 k-mesh, bands at 2 k-points, spin-polarised): 28 s on 16 vCPUs (AMD EPYC).", "r²SCAN+U single point with independent-particle optics (10 atoms, 7×7×7 k-mesh, 105 bands, k·p interpolation between the k-points, spin-polarised): 45 s on 16 vCPUs (AMD EPYC).", "r²SCAN+U single point with independent-particle optics (10 atoms, 7×7×7 k-mesh, 1 k-point for the optics, 43 empty bands, spin-polarised): 32 s on 16 vCPUs (AMD EPYC).", "Together these used 28 vCPU-minutes."]}}